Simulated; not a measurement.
{"formula": "Mg8RhGa2", "space_group": "C2/m", "property": "plasma frequency and Fermi velocity", "method": {"name": "r²SCAN", "program": "The DFT code and BoltzTraP2 26.3.1", "known_error": "In our tests on 28 metals, its plasma frequencies missed the measured ones by 13% in the median and were mostly too high, most of all in the magnets Fe and FeSn, at 1.7 and 2.6 times the measured."}, "notes": ["BoltzTraP2 interpolated the bands from 2071 irreducible k-points. The sums over the Fermi surface are at 300 K, without spin–orbit coupling. The plasma frequency is Drude's, unscreened. All electrons are taken to have one mean free path λ, which isn't calculated. Correlations that make electrons heavier are left out."], "structure": {"cell": {"a": 15.328, "b": 4.557, "c": 6.692, "beta": 113.96}, "sites": [["Mg", "4i", 0.1026, 0, 0.4281], ["Mg", "4i", 0.1589, 0, 0.9247], ["Mg", "4i", 0.3173, 0, 0.748], ["Mg", "4i", 0.48, 0, 0.2101], ["Rh", "2a", 0, 0, 0], ["Ga", "4i", 0.3188, 0, 0.3238]], "relaxed_in": "r²SCAN", "starting_structure": "a calculated one from the Alexandria database"}, "values": {"plasma_frequency_eV": 4.98, "rms_fermi_velocity_1e5_m_per_s": 7.81, "resistivity_times_mean_free_path_1e-16_ohm_m2": 16.3, "lowest_plasma_frequency_eV": 4.63, "highest_plasma_frequency_eV": 5.18, "resistivity_times_mean_free_path_along_best_axis_1e-16_ohm_m2": 15.3, "resistivity_times_mean_free_path_along_worst_axis_1e-16_ohm_m2": 18.3}, "ground_state": {"method": "r²SCAN", "program": "dft", "energy_above_hull_meV_per_atom": 38, "magnetic_order": "none"}, "notes_on_the_results": {"notes": ["The plasma frequency is 5.18 eV at 4° from a, 5.09 along b and 4.63 at 4° from the normal to the ab plane, with a root mean square of 4.98. On their own k-mesh, these sums have 0.30 states per eV and atom at the Fermi level.", "The resistivity times λ is 15.3 × 10⁻¹⁶ Ω m² at 2° from a, 15.7 along b and 18.3 at 2° from the normal to the ab plane, with a harmonic mean of 16.3."]}, "run_times": {"this_property": ["r²SCAN single point with band energies, 7 runs (11 atoms, 192 k-points): from 10 s (bands at 102 k-points) to 44 s (bands at 2,071 k-points) on 16 vCPUs (AMD EPYC), summing to 2.2 min.", "BoltzTraP2, band interpolation and Boltzmann transport, 4 runs (11 atoms): from 9 s (6 bands, 102 irreducible k-points) to 32 s (6 bands, 2,071 irreducible k-points) on 4 vCPUs (AMD EPYC), summing to 62 s.", "Together these used 40 vCPU-minutes."]}}